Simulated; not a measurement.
{"formula": "RbLaO2", "space_group": "R-3m", "property": "pair of antisites", "of": {"defect": "La and Rb on each other's sites", "charge": 0}, "method": {"name": "r²SCAN supercell, relaxed in a fixed cell", "program": "dft", "known_error": "It wasn't checked against measurement; in our tests larger cells changed it by up to 0.52 eV, and may change it by more where the two atoms aren't neighbours or leave their sites."}, "notes": ["Two nearby atoms of unlike elements, from among La and Rb, were exchanged in a supercell of 64 atoms that repeats every 10.8 Å, and all atoms were relaxed in the fixed cell.", "Only the neutral defect was calculated, though in a crystal with a gap a charged one may cost less.", "The remaining notes are on the crystal's structure and ground state.", "The gap in r²SCAN is typically 20 to 30% too narrow, by our tests."], "values": {"energy_to_exchange_two_nearby_atoms_eV": 2.22}, "structure": {"cell": {"a": 3.738, "c": 19.607}, "sites": [["Rb", "3a", 0, 0, 0], ["La", "3b", 0, 0, 0.5], ["O", "6c", 0, 0, 0.2275]], "relaxed_in": "r²SCAN", "starting_structure": "a measured one from the Crystallography Open Database"}, "ground_state": {"method": "r²SCAN", "program": "dft", "energy_above_hull_meV_per_atom": 0, "magnetic_order": "none"}, "notes_on_the_results": {"notes": ["The pair is La–Rb (3.92 Å), whose exchange takes 2.22 eV.", "The mean distance to the atoms that were nearest to each site goes from 2.47 to 2.80 Å with Rb on La's site (6 O) and from 2.99 to 2.58 Å with La on Rb's site (6 O, which end at 2.26 to 2.86 Å). Those atoms are each site's nearest before the swap, and needn't be so afterwards. The distances that shorten by 0.4 Å or more, to under 3.6 Å, are 2 La–O from 2.99 to 2.26 Å, 1 La–O from 2.99 to 2.48 Å and 3 O–O from 3.74 to 3.26 Å. In all, 2 O move by 0.8 Å.", "The crystal's gap in r²SCAN is 3.87 eV, and the swap leaves no level deep in it, and no free electrons or holes. Its filled levels lie up to about 0.2 eV above the valence band.", "A learned potential (PET-OMat) gave DFT its first guess. It also pushed the atoms around this pair to look for other minima, and the lowest that it reached in that way led DFT to the form that counts. Also relaxed: the same pair from its first guess, 0.03 eV higher."]}, "run_times": {"this_property": ["The learned potential PET-OMat, relaxations of a supercell with an antisite pair (64 atoms, 1 defect position): 44 s on 16 vCPUs (AMD EPYC).", "r²SCAN relaxation in a fixed cell, 3 runs (64 atoms, 4 k-points): from 16 s to 21 s (both of those: 5 steps) on 16 vCPUs (AMD EPYC), summing to 55 s.", "r²SCAN single point, 6 runs (64 atoms): from 17 s (4 k-points, spin-polarised) to 53 s (3×3×3 k-mesh) on 16 vCPUs (AMD EPYC), summing to 3.0 min.", "r²SCAN single point, 2 runs (4 atoms): 3 s (64 k-points) and 5 s (432 k-points) on 4 vCPUs (Intel Xeon).", "Together these used 75 vCPU-minutes.", "Its runs, timed or not, include those on the perfect crystal."]}}